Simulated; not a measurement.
{"material": "amorphous Fe₅₄Ni₁₈P₁₈B₁₀", "nominal_atomic_percent": {"B": 10.0, "Fe": 54.0, "Ni": 18.0, "P": 18.0}, "how_its_cells_were_made": "The learned potential PET-OMat-S 1.0 cooled 4 melts of about 100 atoms (starting temperature 2400 to 2600 K) at 66 to 72 K/ps, with its pressure corrected to DFT's, to 45% of their starting temperature, and then to 300 K in a few ps. VASP, in r²SCAN at one k-point, with collinear spin from a ferromagnetic start, then relaxed each glass's atoms and volume at 0 K. So fast a quench leaves more disorder than a real glass has, and the composition may really crystallise or unmix.", "cell": "Number 3 of 4. One cell's values scatter about the glass's.", "atoms_in_the_cell": {"B": 10, "Fe": 54, "Ni": 18, "P": 18}, "structure": {"method": "A learned potential's quench, relaxed in r²SCAN by VASP.", "cubic_cell_side_angstrom": 10.319, "positions_angstrom": {"B": [[2.27, 4.74, 7.59], [5.26, 5.56, 6.47], [6.14, 9.19, 0.83], [3.5, 1.8, 7.55], [8.16, 3.25, 0.73], [3.74, 5.69, 7.27], [0.3, 8.97, 0.2], [0.56, 0.92, 6.26], [7.93, 6.51, 6.01], [7.66, 9.64, 1.56]], "Fe": [[1.81, 7.98, 4.7], [1.23, 3.73, 2.92], [8.73, 6.24, 3.28], [8.36, 1.89, 5.12], [7.98, 5.47, 0.56], [1.99, 6.74, 7.02], [6.34, 3.56, 1.53], [8.55, 9.92, 3.4], [5.99, 9.76, 2.95], [3.43, 7.8, 2.8], [4.46, 3.59, 10.27], [6.32, 0.33, 5.42], [10.2, 2.68, 1.13], [0.4, 2.64, 4.95], [4.12, 7.78, 8.23], [1.68, 0.48, 0.35], [6.82, 7.54, 1.92], [6.35, 3.86, 6.65], [6.1, 7.45, 6.69], [7.76, 9.67, 9.77], [1.08, 9.09, 2.25], [0.41, 0.03, 4.4], [4.37, 10.25, 7.28], [9.23, 8.05, 1.63], [6.29, 3.14, 4.17], [8.38, 1.71, 9.63], [7.8, 1.51, 2.02], [4.27, 4.29, 5.16], [3.97, 10.17, 1.47], [6.79, 3.8, 9.37], [9.5, 3.99, 9.47], [2.51, 0.63, 5.63], [8.66, 3.68, 2.92], [4.46, 7.82, 0.49], [6.71, 7.44, 9.37], [5.56, 5.7, 0.68], [7.72, 8.03, 4.66], [0.87, 5.75, 9.05], [3.27, 5.78, 9.37], [6.13, 1.41, 0.28], [9.94, 6.71, 5.55], [1.82, 1.41, 2.74], [0.17, 4.63, 6.99], [8.42, 4.4, 5.57], [1.81, 0.63, 8.02], [0.53, 9.09, 6.54], [9.92, 10.0, 8.75], [3.75, 1.41, 9.54], [9.59, 0.23, 1.01], [8.25, 5.69, 7.94], [4.24, 1.14, 3.94], [1.68, 7.35, 0.7], [1.01, 6.39, 2.87], [5.84, 1.73, 8.18]], "Ni": [[1.47, 8.4, 8.88], [1.66, 4.71, 0.84], [1.86, 3.31, 9.09], [4.73, 2.09, 6.01], [3.91, 6.69, 5.4], [3.87, 3.33, 2.63], [8.41, 8.31, 7.23], [5.3, 9.75, 9.5], [4.77, 5.72, 3.1], [5.55, 5.61, 8.42], [1.91, 5.08, 5.17], [9.36, 7.53, 9.63], [10.1, 2.24, 7.44], [2.11, 2.93, 6.66], [6.46, 5.75, 4.87], [8.01, 0.68, 7.38], [4.11, 3.69, 7.86], [4.25, 9.16, 4.98]], "P": [[5.53, 1.73, 2.4], [6.86, 5.24, 2.73], [2.75, 9.84, 3.53], [10.21, 7.17, 7.7], [6.5, 9.43, 7.76], [0.3, 1.74, 9.46], [10.13, 5.92, 0.83], [9.97, 8.15, 3.82], [2.53, 2.64, 0.94], [9.82, 1.63, 3.09], [8.1, 2.98, 7.61], [8.79, 9.88, 5.68], [5.53, 7.68, 4.13], [3.19, 9.47, 9.62], [2.78, 8.83, 6.66], [2.71, 2.82, 4.51], [10.22, 4.84, 4.34], [3.38, 5.91, 1.45]]}}, "density": {"method": "The volume that VASP's r²SCAN gave after the learned potential's quench.", "known_error": "Against 31 measured amorphous metals it was 3% high on average, and its root-mean-square error in a change was 9%.", "g_per_cm3": 7.16}}